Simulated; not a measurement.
{"formula": "ThOsSi3", "space_group": "I4mm", "property": "Mössbauer parameters", "of": {"nucleus": "189Os"}, "method": {"name": "r²SCAN", "program": "dft", "known_error": "These runs use's own PAW data, which differ from the ground state's."}, "notes": ["The parameters are for atoms at rest. Velocities are for the γ ray of 36.2 keV. The coupling is eQVzz, for the ground level's tabulated quadrupole moment Q of +860 mb (Stone, IAEA, INDC(NDS)-0833, 2021).", "The isomer shift is against a source of ¹⁸⁹Ir, from the density at the nucleus by a straight line that is fitted to the measured shifts of 5 sites. So few sites, none of them in an alloy, make the known error itself unsure, and three of them are complex ions, which we calculated in salts of our own choice. We haven't compared this nucleus's calculated couplings with measured ones.", "Spin–orbit coupling is left out, which can move the gradients at and beside Th and Os. In our tests it moved some heavy elements' by next to nothing, and Bi's in Bi₂Se₃ by over half."], "values": {"sites": {"Os": {"isomer_shift_mm_per_s": -0.4, "quadrupole_coupling_mm_per_s": -10.12, "Vzz_1e21_V_per_m2": -14.2, "asymmetry": 0, "Vzz_axis": "along c (towards a neighbouring Si)"}}}, "structure": {"cell": {"a": 4.241, "c": 9.961}, "sites": [["Th", "2a", 0, 0, 0], ["Os", "2a", 0, 0, 0.3388], ["Si", "2a", 0, 0, 0.575], ["Si", "4b", 0, 0.5, 0.2311]], "relaxed_in": "r²SCAN", "starting_structure": "a calculated one from the Materials Project"}, "ground_state": {"method": "r²SCAN", "program": "dft", "energy_above_hull_meV_per_atom": 0, "magnetic_order": "none"}, "notes_on_the_results": {"notes": ["By Löwdin's projections in the DFT code, Os's d orbitals hold 7.29 electrons, and dxy + dx²−y² − (dxz + dyz)/2 − dz² is −0.04, with z along the axis of Vzz. These counts move charge from anions to cations, so they compare only between sites with like neighbours, and to about 0.03 electron. A positive imbalance makes Vzz more positive, but uneven p orbitals, which aren't counted, often outweigh it."]}, "run_times": {"this_property": ["r²SCAN single point with electric field gradients (5 atoms, 4,500 k-points): 29 s on 4 vCPUs (Intel Xeon).", "r²SCAN single point with electric field gradients on a coarser k-mesh as a check (5 atoms, 2,025 k-points): 18 s on 4 vCPUs (Intel Xeon).", "r²SCAN single point (5 atoms, 972 k-points): 10 s on 4 vCPUs (AMD EPYC).", "Together these used 3.8 vCPU-minutes."]}}